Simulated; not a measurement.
{"formula": "Cd2SiO4", "space_group": "Fddd", "property": "relaxed structure and ground state", "method": {"name": "MS2", "program": "VASP 6.6.1", "in_general": "The crystal is relaxed with density functional theory in VASP, a plane-wave PAW code, using MS2, a meta-GGA functional, with spin. DFT starts from a learned potential's guess (PET-MAD or PET-OMat) where that lies near the starting structure, and from the starting structure too where the guess goes far. A few collinear magnetic orders are tried wherever a moment survives, and the relaxation keeps the starting symmetry unless such an order lowers it. All this is at 0 K, for perfectly ordered crystals, without zero-point energy, spin–orbit coupling, a Hubbard U or long-range dispersion forces. VASP gives the energies, forces and stresses, and our own optimiser moves the atoms and the cell, with the stress corrected for the finite cutoff. In our tests, runs on one structure settled in states up to 0.17 eV per atom apart, and volumes were up to 8% too small."}, "values": {"volume_Å3_per_atom": 12.46, "density_g_per_cm3": 6.03, "formation_energy_eV_per_atom": -1.861, "band_gap_eV": 1.77, "least_direct_gap_eV": 1.88, "magnetic_order": "none"}, "structure": {"origin_choice": 2, "cell": {"a": 5.99, "b": 9.821, "c": 11.864}, "sites": [["Cd", "16f", 0.125, 0.4395, 0.125], ["Si", "8a", 0.125, 0.125, 0.125], ["O", "32h", 0.0308, 0.2707, 0.4491]], "relaxed_in": "MS2", "starting_structure": "a calculated one from the Materials Project", "before_relaxation": {"space_group": "Fddd", "origin_choice": 2, "cell": {"a": 6.018, "b": 9.836, "c": 11.923}, "sites": [["Cd", "16f", 0.125, 0.4408, 0.125], ["Si", "8a", 0.125, 0.125, 0.125], ["O", "32h", 0.0307, 0.2712, 0.4487]]}}, "notes_on_the_results": {"notes": ["Relaxed Cd₂SiO₄: space group Fddd, 14 atoms in the primitive cell, 12.46 Å³ per atom, 6.03 g/cm³", "Neighbours: Cd has 6 O (2 at 2.20, 2 at 2.38 and 2 at 2.43 Å) [distorted CdO₆ trigonal prism]. Si has 4 O at 1.64 Å [SiO₄ tetrahedron, angles 103 to 115°]. O has 1 Si at 1.64 Å and 3 Cd (1 at 2.20, 1 at 2.38 and 1 at 2.43 Å). The shortest Cd–Si distance is 3.09 Å and Cd–Cd 3.25 Å.", "Formation energy: −1.861 eV per atom, from hcp Cd (space group P6_3/mmc), Si (space group Fd-3m) and O₂ molecules.", "Magnetism: no moments survive from a start with parallel spins.", "Band gap (MS2): 1.77 eV, indirect, from a point near k = (0, 0, 0.67) to Γ. The least direct gap is 1.88 eV, at Γ. Here k is in the reciprocal axes of the conventional cell."]}, "run_times": {"this_calculation": ["VASP, MS2 single point, 2 runs (14 atoms): 3.2 min (32 k-points, spin-polarised, light settings) and 4.2 min (108 k-points) on 4 vCPUs (AMD EPYC).", "The learned potential PET-OMat, finite-difference Hessian to precondition DFT's relaxation (14 atoms): 11 s on 4 vCPUs (AMD EPYC).", "VASP, MS2 relaxation (14 atoms, 32 k-points, 3 steps): 5.6 min on 4 vCPUs (AMD EPYC).", "VASP, MS2 single point with band energies (14 atoms, 63 k-points, bands at 118 k-points): 3.5 min on 16 vCPUs (Intel Xeon).", "Together these used 1.8 vCPU-hours."]}}